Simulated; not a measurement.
{"formula": "Ti3Ni3Pt2", "space_group": "Pmmm", "property": "optical response and colour of a metal", "method": {"name": "r²SCAN", "program": "dft", "known_error": "In our tests on 21 metals, its reflectance near 633 nm missed the measured one by 4 percentage points in the median, but by 19 to 28 in copper, TiN and AuAl₂, and in an earlier test by 38 in VN."}, "notes": ["The spectrum is that of independent particles, without local fields or spin–orbit coupling. The free electrons' damping isn't calculated, but taken as 0.1 eV. The transitions between bands are smeared by 0.1 eV, and their lifetimes, which would smooth peaks and dips, are left out.", "A reflectance is a flat surface's at normal incidence, and the colour is that of its mirror reflection in daylight. They and ε are means over polarisations. The film is free-standing and has that mean ε, and the sunlight is AM1.5G. The sphere is far smaller than the wavelength, and a value for a range is a mean over photon energy.", "These are the figures of the magnetic order that is given, and can change much with that order. The plasma energy and colour can be far off if the moments are false.", "The lowest plasmon is taken as the first energy at which ε₁ rises through zero with an ε₂ under 2, or under 5 if that zero is sharp. The strongest peak of energy loss can lie far higher. Over 8 eV ε₁ often grazes zero, so the plasmon can be many eV wide, and another zero could have counted. Its energy hasn't been tested against measurement.", "The remaining notes are on the crystal's structure and ground state.", "r²SCAN can give a metal moments that are too large, or that the real one lacks, and can choose the wrong order."], "caution": "The crystal's structure or ground state is in some doubt; see the notes after the results.", "structure": {"cell": {"a": 3.73, "b": 3.781, "c": 7.681}, "sites": [["Ti", "1a", 0, 0, 0], ["Ti", "2r", 0, 0.5, 0.2671], ["Ni", "1c", 0, 0, 0.5], ["Ni", "1f", 0.5, 0.5, 0], ["Ni", "1h", 0.5, 0.5, 0.5], ["Pt", "2s", 0.5, 0, 0.2583]], "relaxed_in": "r²SCAN", "starting_structure": "a calculated one from the Alexandria database"}, "values": {"unscreened_plasma_energy_of_free_electrons_eV": 3.81, "least_unscreened_plasma_energy_over_polarisations_eV": 3.11, "polarisation_of_plasmon_and_onset": "along a", "lowest_plasmon_eV": 12.21, "interband_onset_eV": null, "reflectance_percent": {"450 nm": 59, "550 nm": 58, "633 nm": 60, "650 nm": 60}, "permittivity_at_633_nm": {"ε1": 2.7, "ε2": 32}, "interband_ε2": {"0.5 eV": 40, "0.75 eV": 43, "1 eV": 43, "1.25 eV": 42, "1.5 eV": 33, "2 eV": 32, "3 eV": 21, "5 eV": 9.1}, "colour_CIELAB": {"L*": 81, "a*": 2, "b*": 0, "C*": 2}, "sunlight_absorbed_by_an_opaque_piece_percent": 40, "daylight_through_a_10_nm_film_percent": 15, "width_of_hyperbolic_range_eV": 0.0, "absorption_of_a_small_sphere_in_water_um2_per_um3": {"400 to 700 nm": 10, "700 to 1350 nm": 3.6}, "mean_interband_ε2_from_800_to_2500_nm": 41}, "ground_state": {"method": "r²SCAN", "program": "dft", "energy_above_hull_meV_per_atom": 83, "magnetic_order": "ferromagnetic", "kind_of_order_is_decided_in_this_method": false}, "notes_on_the_results": {"notes": ["The free electrons' plasma energy is 3.81 eV (4.8 along a, 3.3 along b and 3.1 along c). The plasmon is given for light polarised along a, where the crystal conducts best. That polarisation's ε₁ first rises through zero at 0.86 eV, but with an ε₂ of 38 that is too damped to count as a plasmon. The lowest zero that is sharp, or has little loss, is the plasmon at 12.21 eV.", "Up to 8 eV, the mean ε₂ of the transitions between bands has a local peak of 44 at 1.1 eV. For light polarised along a, the ε₂ of the transitions between bands is already over 1 at 0.3 eV, the lowest energy that is looked at, so no onset is given. A clear window, in which it stays under 1 just above the plasmon, is looked for only where the plasmon lies under 5 eV.", "At 633 nm, by axis, ε is 5.9 + 28i along a, 6.0 + 33i along b and −3.9 + 36i along c. Depending on the polarisation, it reflects 56% along a, 59% along b and 64% along c, a contrast of 8 points.", "The absorption of a small sphere of it in water has no strong, clear peak between 0.5 and 5 eV, but rises to 58 μm² per μm³ by 5 eV. The sphere's plasmon needs ε₁ near −3.5 and a small ε₂.", "From 1.86 eV to 2.64 eV, ε₁ is negative for one polarisation and positive for another, and that is the widest of several such stretches. But to count as hyperbolic it has to be larger in size than ε₂ in both, and no such range is 0.05 eV wide. Within that stretch it comes nearest at 2.05 eV, where ε is 4.2 + 28i along a, 5.6 + 35i along b and −5.1 + 31i along c.", "The remaining notes are on the crystal's structure and ground state.", "The magnetic order is undecided, since the lowest states are too close to rank with confidence."]}, "run_times": {"this_property": ["r²SCAN single point with independent-particle optics (8 atoms, 800 k-points, 400-point k-mesh for the optics, 142 bands, k·p interpolation between the k-points, spin-polarised): 50 s on 16 vCPUs (AMD EPYC)."]}}